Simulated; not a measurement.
{"formula": "MnOF", "space_group": "Imma", "property": "refractive index and optical absorption", "method": {"name": "r²SCAN+U by independent particles, moved to HSE06's gap, without excitons, local fields, phonons or spin–orbit coupling", "program": "dft", "known_error": "We have no test on magnets, and in our tests on 54 other crystals with direct gaps over 1.2 eV, it missed the refractive index measured below the gap by 3% on average."}, "notes": ["In a magnet one shift for all transitions is crude, and those within an ion's own shell, which colour many such crystals, are missing.", "The onsets share the error of HSE06's gap. In our tests on 44 magnetic insulators of 3d metals, HSE06 missed the measured gap, mostly an edge of absorption, by 0.7 eV on average, and was usually too wide.", "The remaining notes are on the crystal's structure and ground state.", "In our tests on oxides, the gap in r²SCAN with a U missed measured ones by 0.5 eV on average, and was about as often too wide as too narrow.", "r²SCAN+U can choose the wrong magnetic order, or give one to a crystal that really has none."], "values": {"refractive_index_at_long_wavelengths": 1.88, "electronic_permittivity": 3.52, "refractive_index_at_589_nm": 1.94, "refractive_index_at_589_nm_by_polarisation": {"along a": 2.21, "along b": 1.59, "along c": 1.97}, "birefringence_at_long_wavelengths": 0.532, "birefringence_at_589_nm": 0.623, "abbe_number": 18, "onset_of_direct_absorption_at_1_per_μm_eV": 3.67, "onset_above_band_gap_eV": 0.41, "onset_of_direct_absorption_at_10_per_μm_eV": 3.83, "direct_absorption_at_589_nm_per_μm": 0, "efficiency_of_an_ideal_solar_cell_0.5_μm_thick_by_direct_absorption_percent": 0.7}, "structure": {"cell": {"a": 3.757, "b": 4.312, "c": 9.229}, "sites": [["Mn", "4e", 0, 0.25, 0.1342], ["O", "4e", 0, 0.25, 0.3366], ["F", "4e", 0, 0.25, 0.9241]], "relaxed_in": "r²SCAN+U (U = 1.7 eV on Mn)", "starting_structure": "a calculated one from the Materials Project"}, "ground_state": {"method": "r²SCAN+U", "program": "dft", "energy_above_hull_meV_per_atom": 36, "magnetic_order": "antiferromagnetic"}, "notes_on_the_results": {"notes": ["Every transition is moved up by 1.53 eV, which makes the least direct gap 3.47 eV, as in HSE06. The band gap in HSE06 is 3.26 eV, and without phonons nothing is absorbed between the two.", "The transition across r²SCAN+U's least direct gap is forbidden or nearly so: its Kane energy 2|p|²/m is under 0.01 eV. The first transition at that point whose mean Kane energy is 1 eV or more lies 1.19 eV higher.", "Some polarisation reaches 1 per μm at 3.65 eV, and each has done so by 3.96 eV. But they don't all reach it at once until 4.88 eV. By axis, it is first reached at 3.65 eV along a, 3.65 eV along b and 3.79 eV along c.", "Up to 10 eV, the mean ε₂, smoothed by 0.1 eV, has peaks of 1.5 at 4.0 eV, 4.1 at 4.7 eV, 4.4 at 6.4 eV and 4.3 at 7.7 eV.", "The remaining notes are on the crystal's structure and ground state.", "The crystal's relaxation began in space group C2/m with 6 atoms in the primitive cell, and ended within 0.03 Å of the higher symmetry of space group Imma.", "Another structure of this formula, one from the Materials Project in space group Cmmm, lies 22 meV per atom below the crystal."]}, "run_times": {"this_property": ["HSE06 single point with band energies (12 atoms, 54 k-points, bands at 6 k-points, spin-polarised): 15 s on 16 vCPUs (AMD EPYC).", "r²SCAN+U single point with independent-particle optics (12 atoms, 240 k-points, 120-point k-mesh for the optics, 110 bands, k·p interpolation between the k-points, spin-polarised): 38 s on 16 vCPUs (AMD EPYC).", "r²SCAN+U single point with independent-particle optics (12 atoms, 240 k-points, 1 k-point for the optics, 38 empty bands, spin-polarised): 12 s on 16 vCPUs (AMD EPYC).", "Together these used 17 vCPU-minutes."]}}